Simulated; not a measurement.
{"formula": "K2Na2IrO4", "space_group": "P2_1/c", "property": "Bader charges", "method": {"name": "r²SCAN, with Bader's analysis of the density", "program": "our DFT code", "known_error": "In our tests on over 100 crystals, our DFT code's and VASP's mean charges of an element differed by 0.01 e in the median, and by about 0.3 e at most, in perchlorates, where our DFT code's match a calculation with all the electrons."}, "notes": ["A Bader charge is not an oxidation state: in a salt it's usually smaller, and in an alloy it also counts how the atoms share the space.", "Our own script averages the atoms' charges, and gives any maximum of the density on a bond between two like atoms of a non-metal or metalloid to those atoms.", "The values leave out spin–orbit coupling.", "The remaining notes are on the crystal's structure and ground state.", "With spin–orbit coupling a gap in r²SCAN is usually too narrow, so it needn't be nearer the real one than the gap without.", "The magnetic orders were compared without spin–orbit coupling, which is strong on Ir, and can change which is lowest.", "r²SCAN can choose the wrong magnetic order, or give one to a crystal that really has none."], "caution": "The crystal's structure or ground state is in some doubt; see the notes after the results.", "values": {"mean_charges_e": {"K": 0.82, "Na": 0.86, "Ir": 1.35, "O": -1.18}, "mean_basin_volumes_Å3": {"K": 19.7, "Na": 8.2, "Ir": 22.1, "O": 16.1}}, "structure": {"cell": {"a": 5.986, "b": 11.111, "c": 9.306, "beta": 112.91}, "sites": [["K", "4e", 0.1548, 0.133, 0.2789], ["K", "4e", 0.1657, 0.6377, 0.0027], ["Na", "4e", 0.0668, 0.1081, 0.9069], ["Na", "4e", 0.4313, 0.6128, 0.405], ["Ir", "4e", 0.4862, 0.13, 0.7297], ["O", "4e", 0.2168, 0.0346, 0.7243], ["O", "4e", 0.2415, 0.7248, 0.7603], ["O", "4e", 0.2789, 0.2314, 0.5671], ["O", "4e", 0.2983, 0.5348, 0.5994]], "relaxed_in": "r²SCAN", "starting_structure": "a calculated one from the Materials Project"}, "ground_state": {"method": "r²SCAN", "program": "our DFT code", "energy_above_hull_meV_per_atom": 0, "magnetic_order": "antiferromagnetic"}, "notes_on_the_results": {"notes": ["The remaining notes are on the crystal's structure and ground state.", "The ground state's band edges weren't searched for again with spin–orbit coupling, so its gap with that may be too wide.", "Without a U, the gap in r²SCAN of a compound with moments on an open d shell can be several times too narrow."]}, "run_times": {"this_property": ["Our DFT code, r²SCAN single point with Bader charges (72 atoms, 40 k-points, spin-polarised): 2.3 min on 16 vCPUs (AMD EPYC)."]}}